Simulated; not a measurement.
{"series": "Ions by the loss of Br from MBr2(NH2), in the gas", "what_changes": "the central atom, M", "about": "These values are gathered from the members' own records, and the series may have further members that aren't given here. A pair of members is compared in the methods that have both. The methods disagree on it if two put it in opposite orders, each by more than any stated margin, and it's otherwise too close to tell if one is within that margin. Signs are counted likewise. A percentage is null where the mean size is within the margin. Agreement between methods doesn't show that they're right.", "quantities": [{"quantity": "the threshold at 0 K of dissociative attachment, with the electron on what is lost, in eV", "methods_and_checks": ["A threshold is the least energy that an electron has to bring for the parts at rest, with no barrier or resonance calculated, and a negative one means that the step gives out energy. Single points in PySCF, in a triple-zeta basis with diffuse functions (quadruple zeta for CCSD(T)), on ωB97X-D3(BJ) structures, with a shared spin–orbit shift and, unless the value is vertical, zero-point energy. A member may never have been made. Each ion has the lowest form that any start reached. Other isomers weren't searched for, and may lie lower. Thresholds of attachment aren't checked against measurements."], "members": [{"member": "e⁻ + ScBr2(NH2) → ScBr(NH2) + Br⁻", "ωB97M-V": 1.36, "PBE0-D3(BJ)": 1.41, "r²SCAN-D4": 1.47, "B2GP-PLYP-D3(BJ)": 1.52, "CCSD(T)": 1.5}, {"member": "e⁻ + YBr2(NH2) → YBr(NH2) + Br⁻", "ωB97M-V": 1.52, "PBE0-D3(BJ)": 1.44, "r²SCAN-D4": 1.48, "B2GP-PLYP-D3(BJ)": 1.5, "CCSD(T)": 1.49}, {"member": "e⁻ + LaBr2(NH2) → LaBr(NH2) + Br⁻", "ωB97M-V": 1.55, "PBE0-D3(BJ)": 1.46, "r²SCAN-D4": 1.44, "B2GP-PLYP-D3(BJ)": 1.51, "CCSD(T)": 1.46}, {"member": "e⁻ + SbBr2(NH2) → SbBr(NH2) + Br⁻", "ωB97M-V": -0.44, "PBE0-D3(BJ)": -0.36, "r²SCAN-D4": -0.4, "B2GP-PLYP-D3(BJ)": -0.36, "CCSD(T)": -0.4}], "agreement": {"margin": 0.05, "all methods": {"on_each_member's_sign": {"agree": 4, "disagree": 0}, "on_each_pair's_order": {"agree": 3, "disagree": 0, "too_close_to_tell": 3}}, "PBE0-D3(BJ) against ωB97M-V": {"on_each_member's_sign": {"agree": 4, "disagree": 0}, "on_each_pair's_order": {"agree": 3, "disagree": 0, "too_close_to_tell": 3}, "mean_difference": -0.01, "mean_absolute_difference_as_percent_of_the_mean_size": 6.2, "mean_absolute_difference_in_changes_between_members_as_percent_of_their_mean_size": 10.4}, "r²SCAN-D4 against ωB97M-V": {"on_each_member's_sign": {"agree": 4, "disagree": 0}, "on_each_pair's_order": {"agree": 3, "disagree": 0, "too_close_to_tell": 3}, "mean_difference": 0.0, "mean_absolute_difference_as_percent_of_the_mean_size": 6.2, "mean_absolute_difference_in_changes_between_members_as_percent_of_their_mean_size": 12.1}, "B2GP-PLYP-D3(BJ) against ωB97M-V": {"on_each_member's_sign": {"agree": 4, "disagree": 0}, "on_each_pair's_order": {"agree": 3, "disagree": 0, "too_close_to_tell": 3}, "mean_difference": 0.045, "mean_absolute_difference_as_percent_of_the_mean_size": 6.2, "mean_absolute_difference_in_changes_between_members_as_percent_of_their_mean_size": 11.4}, "CCSD(T) against ωB97M-V": {"on_each_member's_sign": {"agree": 4, "disagree": 0}, "on_each_pair's_order": {"agree": 3, "disagree": 0, "too_close_to_tell": 3}, "mean_difference": 0.015, "mean_absolute_difference_as_percent_of_the_mean_size": 6.2, "mean_absolute_difference_in_changes_between_members_as_percent_of_their_mean_size": 12.4}}}, {"quantity": "the threshold at 0 K of dissociative ionisation, in eV", "methods_and_checks": ["A threshold is the least energy that an electron has to bring for the parts at rest, with no barrier or resonance calculated, and a negative one means that the step gives out energy. Single points in PySCF, in a triple-zeta basis with diffuse functions (quadruple zeta for CCSD(T)), on ωB97X-D3(BJ) structures, with a shared spin–orbit shift and, unless the value is vertical, zero-point energy. A member may never have been made. Each ion has the lowest form that any start reached. Other isomers weren't searched for, and may lie lower. The check that follows covers only the members that are marked as within it. On 16 measured thresholds of dissociative ionisation (of halomethanes, three hydrides and three carbonyls), ωB97M-V is off by a mean of 0.25 eV (2.1%), which passes the limit of 3% that was set beforehand, as do its trends."], "members": [{"member": "e⁻ + ScBr2(NH2) → ScBr(NH2)⁺ + Br + 2 e⁻", "ωB97M-V": 10.98, "PBE0-D3(BJ)": 11.01, "r²SCAN-D4": 11.02, "B2GP-PLYP-D3(BJ)": 11.14, "CCSD(T)": 11.17}, {"member": "e⁻ + YBr2(NH2) → YBr(NH2)⁺ + Br + 2 e⁻", "ωB97M-V": 10.7, "PBE0-D3(BJ)": 10.68, "r²SCAN-D4": 10.72, "B2GP-PLYP-D3(BJ)": 10.76, "CCSD(T)": 10.81}, {"member": "e⁻ + LaBr2(NH2) → LaBr(NH2)⁺ + Br + 2 e⁻", "ωB97M-V": 10.08, "PBE0-D3(BJ)": 10.09, "r²SCAN-D4": 10.11, "B2GP-PLYP-D3(BJ)": 10.14, "CCSD(T)": 10.12}, {"member": "e⁻ + SbBr2(NH2) → SbBr(NH2)⁺ + Br + 2 e⁻", "ωB97M-V": 10.06, "PBE0-D3(BJ)": 10.16, "r²SCAN-D4": 10.18, "B2GP-PLYP-D3(BJ)": 10.06, "CCSD(T)": 10.07}], "agreement": {"margin": 0.05, "all methods": {"on_each_member's_sign": {"agree": 4, "disagree": 0}, "on_each_pair's_order": {"agree": 5, "disagree": 1}}, "PBE0-D3(BJ) against ωB97M-V": {"on_each_member's_sign": {"agree": 4, "disagree": 0}, "on_each_pair's_order": {"agree": 5, "disagree": 0, "too_close_to_tell": 1}, "mean_difference": 0.03, "mean_absolute_difference_as_percent_of_the_mean_size": 0.4, "mean_absolute_difference_in_changes_between_members_as_percent_of_their_mean_size": 11.2}, "r²SCAN-D4 against ωB97M-V": {"on_each_member's_sign": {"agree": 4, "disagree": 0}, "on_each_pair's_order": {"agree": 5, "disagree": 0, "too_close_to_tell": 1}, "mean_difference": 0.0525, "mean_absolute_difference_as_percent_of_the_mean_size": 0.5, "mean_absolute_difference_in_changes_between_members_as_percent_of_their_mean_size": 9.2}, "B2GP-PLYP-D3(BJ) against ωB97M-V": {"on_each_member's_sign": {"agree": 4, "disagree": 0}, "on_each_pair's_order": {"agree": 5, "disagree": 0, "too_close_to_tell": 1}, "mean_difference": 0.07, "mean_absolute_difference_as_percent_of_the_mean_size": 0.7, "mean_absolute_difference_in_changes_between_members_as_percent_of_their_mean_size": 14.2}, "CCSD(T) against ωB97M-V": {"on_each_member's_sign": {"agree": 4, "disagree": 0}, "on_each_pair's_order": {"agree": 5, "disagree": 0, "too_close_to_tell": 1}, "mean_difference": 0.0875, "mean_absolute_difference_as_percent_of_the_mean_size": 0.8, "mean_absolute_difference_in_changes_between_members_as_percent_of_their_mean_size": 18.0}}}, {"quantity": "the threshold at 0 K of dissociative attachment, with the electron on what remains, in eV", "methods_and_checks": ["A threshold is the least energy that an electron has to bring for the parts at rest, with no barrier or resonance calculated, and a negative one means that the step gives out energy. Single points in PySCF, in a triple-zeta basis with diffuse functions (quadruple zeta for CCSD(T)), on ωB97X-D3(BJ) structures, with a shared spin–orbit shift and, unless the value is vertical, zero-point energy. A member may never have been made. Each ion has the lowest form that any start reached. Other isomers weren't searched for, and may lie lower. Thresholds of attachment aren't checked against measurements."], "members": [{"member": "e⁻ + ScBr2(NH2) → ScBr(NH2)⁻ + Br", "note": "In the reference determinant of CCSD(T), ScBr(NH2)⁻ is a mixture of spins (⟨S²⟩ is 0.34, against 0.00 for a pure singlet), which makes CCSD(T) less sure.", "ωB97M-V": 3.53, "PBE0-D3(BJ)": 3.74, "r²SCAN-D4": 3.99, "B2GP-PLYP-D3(BJ)": 3.69, "CCSD(T)": 3.55}, {"member": "e⁻ + YBr2(NH2) → YBr(NH2)⁻ + Br", "ωB97M-V": 3.58, "PBE0-D3(BJ)": 3.68, "r²SCAN-D4": 3.9, "B2GP-PLYP-D3(BJ)": 3.6, "CCSD(T)": 3.43}, {"member": "e⁻ + LaBr2(NH2) → LaBr(NH2)⁻ + Br", "ωB97M-V": 3.79, "PBE0-D3(BJ)": 3.84, "r²SCAN-D4": 4.04, "B2GP-PLYP-D3(BJ)": 3.76, "CCSD(T)": 3.54}, {"member": "e⁻ + SbBr2(NH2) → SbBr(NH2)⁻ + Br", "ωB97M-V": 1.22, "PBE0-D3(BJ)": 1.43, "r²SCAN-D4": 1.5, "B2GP-PLYP-D3(BJ)": 1.37, "CCSD(T)": 1.27}], "agreement": {"margin": 0.05, "all methods": {"on_each_member's_sign": {"agree": 4, "disagree": 0}, "on_each_pair's_order": {"agree": 4, "disagree": 0, "too_close_to_tell": 2}}, "PBE0-D3(BJ) against ωB97M-V": {"on_each_member's_sign": {"agree": 4, "disagree": 0}, "on_each_pair's_order": {"agree": 5, "disagree": 0, "too_close_to_tell": 1}, "mean_difference": 0.143, "mean_absolute_difference_as_percent_of_the_mean_size": 4.7, "mean_absolute_difference_in_changes_between_members_as_percent_of_their_mean_size": 7.6}, "r²SCAN-D4 against ωB97M-V": {"on_each_member's_sign": {"agree": 4, "disagree": 0}, "on_each_pair's_order": {"agree": 4, "disagree": 0, "too_close_to_tell": 2}, "mean_difference": 0.328, "mean_absolute_difference_as_percent_of_the_mean_size": 10.8, "mean_absolute_difference_in_changes_between_members_as_percent_of_their_mean_size": 8.6}, "B2GP-PLYP-D3(BJ) against ωB97M-V": {"on_each_member's_sign": {"agree": 4, "disagree": 0}, "on_each_pair's_order": {"agree": 5, "disagree": 0, "too_close_to_tell": 1}, "mean_difference": 0.075, "mean_absolute_difference_as_percent_of_the_mean_size": 3.0, "mean_absolute_difference_in_changes_between_members_as_percent_of_their_mean_size": 9.0}, "CCSD(T) against ωB97M-V": {"on_each_member's_sign": {"agree": 4, "disagree": 0}, "on_each_pair's_order": {"agree": 4, "disagree": 0, "too_close_to_tell": 2}, "mean_difference": -0.0825, "mean_absolute_difference_as_percent_of_the_mean_size": 3.9, "mean_absolute_difference_in_changes_between_members_as_percent_of_their_mean_size": 13.8}}}]}